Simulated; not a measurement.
{"formula": "Mn(SeO3)2", "space_group": "P2_1/c", "property": "relaxed structure and formation energy", "method": {"name": "r²SCAN+U (U = 1.7 eV on Mn)", "program": "dft", "known_error": "On oxides and halides with a U in our tests, it missed measured formation enthalpies by 0.03 eV per atom and volumes by 1% on average. Its competing phases and elements may have used any of our builds. Put on one zero, their energies agreed within 0.13 meV per atom in nine of ten, but about one magnetic run in fifty ended in another state."}, "notes": ["A learned potential took the relaxation's first steps, and DFT finished it. No distortion of lower symmetry was looked for, except any that an order of spins or orbitals brings, so the crystal may be unstable against one.", "The hull is built from a list of measured and predicted phases of these elements, in the same method. Most of those were relaxed by a learned potential and then loosely by DFT, which in a few left the potential's cell as it was.", "The energies of the metals with a U, and of O₂, F₂ and Cl₂, each have a shift that is fitted to measured formation enthalpies.", "A label such as O1 counts that element's sites, in the structure's order.", "The formation energy is relative to Mn's fitted energy, trigonal Se and O₂'s fitted energy.", "Our list of phases has no other structure of this formula, so none was compared.", "In our tests on oxides, the gap in r²SCAN with a U missed measured ones by 0.5 eV on average, and was about as often too wide as too narrow.", "r²SCAN+U can choose the wrong magnetic order, or give one to a crystal that really has none."], "structure": {"cell": {"a": 5.074, "b": 6.812, "c": 8.817, "beta": 124.28}, "sites": [["Mn", "2a", 0, 0, 0], ["Se", "4e", 0.3126, 0.1733, 0.7989], ["O", "4e", 0.1946, 0.0863, 0.2451], ["O", "4e", 0.2866, 0.7172, 0.5862], ["O", "4e", 0.2922, 0.1603, 0.9881]], "relaxed_in": "r²SCAN+U (U = 1.7 eV on Mn)", "before_relaxation": {"source": "a calculated one from the Materials Project", "space_group": "P2_1/c", "cell": {"a": 5.074, "b": 6.747, "c": 8.791, "beta": 124.23}, "sites": [["Mn", "2a", 0, 0, 0], ["Se", "4e", 0.3163, 0.1745, 0.8007], ["O", "4e", 0.1953, 0.0824, 0.2462], ["O", "4e", 0.2821, 0.7205, 0.5831], ["O", "4e", 0.2945, 0.1607, 0.9906]]}}, "values": {"formation_energy_eV_per_atom": -1.211, "energy_above_hull_meV_per_atom": 0, "band_gap_eV": 2.01, "gap_is_direct": false, "least_direct_gap_eV": 2.1, "density_g_per_cm3": 4.07, "volume_Å3_per_atom": 13.99, "magnetic_order": "ferromagnetic", "kind_of_order_is_decided_in_this_method": true, "net_moment_μB_per_formula_unit": 3.0, "dimensions_of_bonding": 3, "is_polar": false, "nearest_neighbours_Å": {"Se–O": 1.71, "Mn–O": 1.89}, "neighbours": {"Mn": "6 O (4 at 1.89 and 2 at 1.91 Å) [MnO₆ octahedron]", "Se": "3 O (1 at 1.71, 1 at 1.72 and 1 at 1.73 Å) [SeO₃ trigonal pyramid]", "O1": "1 Se at 1.72 Å and 1 Mn at 1.89 Å (Se–O–Mn 119°)", "O2": "1 Se at 1.71 Å and 1 Mn at 1.91 Å (Se–O–Mn 119°)", "O3": "1 Se at 1.73 Å and 1 Mn at 1.89 Å (Se–O–Mn 124°)"}, "lowest_mixture_of_other_formulas": [{"formula": "Mn(Se2O5)(SeO3)", "space_group": "P2_1/c", "share_of_atoms": 0.889, "formation_energy_eV_per_atom": -1.069, "structure_is_from": "the Materials Project"}, {"formula": "MnO2", "space_group": "P4_2/mnm", "share_of_atoms": 0.111, "formation_energy_eV_per_atom": -1.836, "structure_is_from": "the Materials Project"}], "energy_above_that_mixture_meV_per_atom": -57}, "notes_on_the_results": {"notes": ["Through its 6 O, Mn shares corners with 6 Se. Through its 3 O, Se shares corners with 3 Mn.", "The relaxed crystal is itself among the listed phases, one from the Materials Project, and the Materials Project or the COD lists a sample in its space group.", "Occupations of the d shells' natural orbitals, out of 1 for each spin, with U = 1.7 eV on Mn: Mn, majority 0.99 × 3, 0.49, 0.48 and minority 0.32, 0.31, 0.13, 0.12, 0.10.", "The band gap is indirect, from a point near k = (0, 0.42, 0) to the zone-boundary point k = (0.5, 0.5, −0.5). Both edges of the gap belong to the majority spin. The least direct gap within one spin lies at Γ. Here k is in the reciprocal axes of the conventional cell."]}, "run_times": {"relaxation_and_ground_state": ["r²SCAN+U single point, 7 runs (18 atoms): from 11 s (40 k-points, light settings) to 21 s (40 k-points, spin-polarised) on 4 vCPUs (AMD EPYC), summing to 2.1 min.", "r²SCAN+U single point, 16 runs (spin-polarised): from 8 s (18 atoms, 40 k-points, light settings) to 82 s (36 atoms, 96 k-points) on 16 vCPUs (AMD EPYC), summing to 6.8 min.", "r²SCAN+U relaxation (18 atoms, 40 k-points, spin-polarised, 6 steps): 15 s on 16 vCPUs (AMD EPYC).", "r²SCAN+U single point with band energies, 3 runs (18 atoms, 192 k-points, spin-polarised): from 19 s (bands at 9 k-points) to 33 s (bands at 90 k-points) on 16 vCPUs (AMD EPYC), summing to 75 s.", "Together these used 2.3 vCPU-hours."]}}